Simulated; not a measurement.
{"formula": "Na3Dy2YTe6", "space_group": "C2/m", "property": "refractive index and optical absorption", "method": {"name": "r²SCAN+rVV10 by independent particles, moved to HSE06's gap, without excitons, local fields, phonons or spin–orbit coupling", "program": "our DFT code", "known_error": "We have no test with 4f electrons held in the core, and in our tests on 54 other crystals with direct gaps over 1.2 eV, it missed the refractive index measured below the gap by 3% on average."}, "notes": ["If p, d or f levels of Te form a band edge, spin–orbit coupling mixes them, which can brighten a weak or forbidden transition, though not one that parity forbids, and can shrink the spread between polarisations. The 4f electrons of Dy are held in the core, so every transition from or to them is missing, and the real crystal can absorb light below these onsets.", "The onsets share the error of HSE06's gap. In our tests on six semiconductors with 4f electrons in the core, HSE06's gap was narrower than the measured one, mostly an edge of absorption, by 0.35 eV on average and by up to 0.6.", "Coordinates of k are in the reciprocal axes of the conventional cell.", "The remaining notes are on the crystal's structure and ground state.", "Dy is calculated as trivalent, with its 4f electrons held in the core, so their moment and levels are left out. Its PAW file is pslibrary's, regenerated with an added f projector that was set by agreement with VASP.", "The gap in r²SCAN+rVV10 is typically 20 to 30% too narrow, by our tests.", "With spin–orbit coupling a gap in r²SCAN+rVV10 is usually too narrow, so it needn't be nearer the real one than the gap without.", "The ground state's values with spin–orbit coupling are our DFT code's without it, plus the changes that VASP finds in r²SCAN, since our DFT code can't add it with our PAW files that hold 4f electrons in the core."], "caution": "Some of these results are doubtful; see the notes after them.", "structure": {"cell": {"a": 7.604, "b": 13.167, "c": 7.847, "beta": 108.84}, "sites": [["Na", "2a", 0, 0, 0], ["Na", "4g", 0, 0.3336, 0], ["Dy", "4h", 0, 0.1667, 0.5], ["Y", "2d", 0, 0.5, 0.5], ["Te", "4i", 0.2446, 0, 0.7354], ["Te", "8j", 0.2455, 0.333, 0.7354]], "relaxed_in": "r²SCAN+rVV10", "starting_structure": "a calculated one from the Alexandria database"}, "values": {"refractive_index_at_long_wavelengths": 2.61, "electronic_permittivity": 6.8, "refractive_index_at_589_nm": 2.93, "refractive_index_at_589_nm_by_polarisation": {"perpendicular to the ab plane": 2.72, "along b": 3.02, "along a": 3.02}, "birefringence_at_long_wavelengths": 0.168, "birefringence_at_589_nm": 0.301, "abbe_number": null, "onset_of_direct_absorption_at_1_per_μm_eV": 2.88, "onset_above_band_gap_eV": 1.09, "onset_of_direct_absorption_at_10_per_μm_eV": 2.97, "direct_absorption_at_589_nm_per_μm": 0, "efficiency_of_an_ideal_solar_cell_0.5_μm_thick_by_direct_absorption_percent": 3.4}, "ground_state": {"method": "r²SCAN+rVV10", "program": "our DFT code", "energy_above_hull_meV_per_atom": 0, "magnetic_order_without_4f_moments": "none"}, "notes_on_the_results": {"notes": ["Every transition is moved up by 0.38 eV, which makes the least direct gap 2.46 eV, as in HSE06. The band gap in HSE06 is 1.79 eV, and without phonons nothing is absorbed between the two.", "The transition across r²SCAN+rVV10's least direct gap, at a point near k = (0.01, 0.8, 0), is forbidden or nearly so: its Kane energy 2|p|²/m is under 0.01 eV. The first transition at that point whose mean Kane energy is 1 eV or more lies 0.74 eV higher.", "Direct absorption that is under 1 per μm, but can still matter in a thick piece, begins at the least direct gap of 2.46 eV.", "Some polarisation reaches 1 per μm at 2.88 eV, and at 3.00 eV all of them do, a spread of 0.13 eV. The first polarisation lies along b and the last perpendicular to the ab plane, 90° apart.", "Up to 9 eV, the mean ε₂, smoothed by 0.1 eV, has peaks of 15 at 3.2 eV and 11 at 5.4 eV.", "The mean index rises by 0.3847 from 656 to 486 nm, for an Abbe number of 5.0, which doesn't count, since the crystal absorbs at or near those wavelengths.", "Sunlight (AM1.5G) offers 19.9 mA/cm² above the band gap of 1.79 eV, of which a film 500 nm thick on a mirror, with no reflection at its front, absorbs 2.6 by direct transitions. With only the radiative loss of a perfect absorber with that gap, a film's efficiency would be 3.4%. With so indirect a gap a real film also absorbs with a phonon's help, as silicon does, and could be far more efficient.", "Spin–orbit coupling, which is left out, narrows the least direct gap by an estimated 0.13 eV, and may move the onsets by as much. A solar cell's efficiency could be far from this one.", "The remaining notes are on the crystal's structure and ground state.", "The ground state's band edges weren't searched for again with spin–orbit coupling, so its gap with that may be too wide."]}, "run_times": {"this_property": ["Our DFT code, HSE06 single point with band energies (12 atoms, 36 k-points, bands at 5 k-points): 5.4 min on 16 vCPUs (Intel Xeon).", "Our DFT code, r²SCAN+rVV10 single point with independent-particle optics (12 atoms, 60 k-points, 158 bands, k·p interpolation between the k-points): 3.6 min on 4 vCPUs (Intel Xeon).", "Our DFT code, r²SCAN+rVV10 single point with independent-particle optics (12 atoms, 60 k-points, 1 k-point for the optics, 39 empty bands): 64 s on 4 vCPUs (Intel Xeon).", "Together these used 1.8 vCPU-hours."]}}